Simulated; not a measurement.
{"formula": "Ba5Y8Co4O21", "space_group": "I4/m", "property": "band gap", "method": {"name": "HSE06, without phonons or spin–orbit coupling", "program": "dft", "known_error": "In our tests on 44 magnetic insulators of 3d metals, HSE06 missed the measured gap, mostly an edge of absorption, by 0.7 eV on average, and was usually too wide."}, "notes": ["The least direct gap is taken within one spin.", "Excitations within a partly filled d shell can absorb light far below this gap.", "Coordinates of k are in the reciprocal axes of the conventional cell.", "The remaining notes are on the crystal's structure and ground state.", "r²SCAN+U can choose the wrong magnetic order, or give one to a crystal that really has none."], "caution": "The crystal's structure or ground state is in some doubt; see the notes after the results.", "structure": {"cell": {"a": 13.747, "c": 5.714}, "sites": [["Ba", "2a", 0, 0, 0], ["Ba", "8h", 0.1386, 0.4633, 0], ["Y", "8h", 0.1668, 0.7514, 0], ["Y", "8h", 0.357, 0.5885, 0], ["Co", "8h", 0.0411, 0.2485, 0], ["O", "2b", 0, 0, 0.5], ["O", "8h", 0.0381, 0.6292, 0], ["O", "16i", 0.0478, 0.8213, 0.2494], ["O", "16i", 0.1472, 0.2584, 0.246]], "relaxed_in": "r²SCAN+U (U = 2.3 eV on Co)", "starting_structure": "a guess, made by putting other elements into another crystal's structure, and relaxing or resizing it with learned potentials"}, "values": {"band_gap_eV": 3.51, "gap_type": "indirect", "valence_top_at": "zone-boundary point k = (0.5, 0.5, 0.5)", "conduction_bottom_at": "zone-boundary point k = (1, 0, 0)", "least_direct_gap_eV": 3.56, "least_direct_gap_at": "zone-boundary point k = (1, 0, 0)", "sizes_of_the_largest_moments_within_atomic_spheres_μB": {"Co": 2.52}}, "ground_state": {"method": "r²SCAN+U", "program": "dft", "energy_above_hull_meV_per_atom": 0, "band_gap_eV": 2.57, "magnetic_order": "ferromagnetic", "kind_of_order_is_decided_in_this_method": false}, "notes_on_the_results": {"notes": ["Both edges belong to the minority spin.", "The remaining notes are on the crystal's structure and ground state.", "The magnetic order is undecided, since the lowest states are too close to rank with confidence.", "The gap depends on the order: in r²SCAN+U and on the same k-points, another state, with opposed spins and no net moment, has a gap that is 0.22 eV wider."]}, "run_times": {"this_property": ["HSE06 single point with band energies (38 atoms, 24 k-points, bands at 2 k-points, spin-polarised): 61 s on 32 vCPUs (AMD EPYC)."]}}